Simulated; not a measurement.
{"formula": "CuV6O15", "space_group": "P1", "property": "orbital make-up of the electronic states", "method": {"name": "r²SCAN+U (U = 1 eV on V), with Löwdin's projections of the states", "program": "our DFT code", "known_error": "In our tests on eleven compounds of Cr to Ni, VASP's U, which acts on other orbitals than our DFT code's, gave the d states 1 to 9 points more of the valence edge, in one made the lowest empty state another band's, and moved the d states' centre up by up to 0.4 eV and the anion's p down by up to 0.6 in the five where those were compared, while another choice of orbitals often changes a share by 10 to 60% of itself."}, "notes": ["Our DFT code projects the states on free atoms' orbitals, made orthogonal by Löwdin's method, and our own script averages over energy, so counts and shares are approximate.", "A shell's centre is the mean energy of the middle 80% of its filled states, over all its element's atoms, and its marks are the means around their 10% and 90% points. Its count includes its share of the bonds, so a formally empty shell has one too.", "What a shell has below the lowest energy that is counted, as in the 2s bands of N, O and F, is left out, so its count can be short.", "Energies are from the Fermi level, and states are counted down to −12 eV. A shell may have gaps between its marks, so its centre is a mean and needn't be a level. Weight in a distant band can pull a mark far out, and the centre too.", "The U lowers the filled states of the shell that it acts on and raises the empty ones, so these figures depend on its size.", "Densities of states are of both spins, and are converged to about 5%, except beside narrow peaks and in dips. Those at the Fermi level are averaged over about 0.1 eV, so beside a steep edge they take in its tail.", "The rest of the states lies in shells that aren't named, such as most elements' outer s, or in no orbital, as between the atoms. Most metals' empty p shells aren't projected on, so their neighbours' counts and shares take in part of that weight.", "The remaining notes are on the crystal's structure and ground state.", "r²SCAN binds monovalent Cu in oxides too weakly against divalent Cu and the metal, by about 0.1 eV for each Cu atom in our test against measurement. So it makes Cu₂O unstable against CuO and Cu, though the real one is stable.", "r²SCAN+U can choose the wrong magnetic order, or give one to a crystal that really has none."], "caution": "The crystal's structure or ground state is in some doubt; see the notes after the results.", "structure": {"cell": {"a": 7.244, "b": 7.709, "c": 10.017, "alpha": 105.09, "beta": 90.52, "gamma": 103.3}, "sites": [["Cu", "1a", -0.0243, -0.0185, 0.0001], ["Cu", "1a", 0.5966, 0.9234, 0.2642], ["V", "1a", 0.1227, 0.2802, 0.5391], ["V", "1a", 0.1427, 0.3828, 0.2264], ["V", "1a", 0.235, 0.7302, 0.509], ["V", "1a", 0.3454, 0.1726, 0.7544], ["V", "1a", 0.4337, 0.5222, 0.0377], ["V", "1a", 0.4582, 0.628, 0.7273], ["V", "1a", 0.6237, 0.2895, 0.5471], ["V", "1a", 0.6483, 0.3645, 0.2226], ["V", "1a", 0.7278, 0.715, 0.4994], ["V", "1a", 0.8467, 0.1635, 0.7506], ["V", "1a", 0.9299, 0.5432, 0.0404], ["V", "1a", 0.9582, 0.6185, 0.72], ["O", "1a", 0.0621, 0.0851, 0.4314], ["O", "1a", 0.0665, 0.1607, 0.17], ["O", "1a", 0.1083, 0.2189, 0.7178], ["O", "1a", 0.1609, 0.4345, 0.4097], ["O", "1a", 0.1712, 0.487, 0.0666], ["O", "1a", 0.2048, 0.5838, 0.686], ["O", "1a", 0.2542, 0.7625, 0.3585], ["O", "1a", 0.2906, 0.9553, 0.6354], ["O", "1a", 0.3265, 0.1452, 0.9066], ["O", "1a", 0.3758, 0.3208, 0.5827], ["O", "1a", 0.4058, 0.4177, 0.198], ["O", "1a", 0.4214, 0.4724, 0.8558], ["O", "1a", 0.4685, 0.6933, 0.5502], ["O", "1a", 0.5079, 0.7446, 0.0944], ["O", "1a", 0.5185, 0.8217, 0.8367], ["O", "1a", 0.5858, 0.0888, 0.4333], ["O", "1a", 0.6155, 0.1425, 0.1815], ["O", "1a", 0.6088, 0.2199, 0.7238], ["O", "1a", 0.6591, 0.4337, 0.4056], ["O", "1a", 0.6651, 0.4535, 0.0553], ["O", "1a", 0.6888, 0.5712, 0.6705], ["O", "1a", 0.712, 0.7639, 0.3509], ["O", "1a", 0.7923, 0.9524, 0.6371], ["O", "1a", 0.8641, 0.1361, 0.9075], ["O", "1a", 0.8918, 0.3346, 0.5944], ["O", "1a", 0.9137, 0.4528, 0.2107], ["O", "1a", 0.9215, 0.4799, 0.862], ["O", "1a", 0.9798, 0.6888, 0.5429], ["O", "1a", 0.9624, 0.7658, 0.0838], ["O", "1a", 0.9973, 0.8204, 0.8319]], "relaxed_in": "r²SCAN+U (U = 1 eV on V)", "starting_structure": "a calculated one from the Materials Project"}, "values": {"filled_shells": {"Cu 3d": {"electrons_per_atom": 9.3, "centre_eV": -2.18, "lower_mark_eV": -5.1, "upper_mark_eV": -1.3}, "V 3d": {"electrons_per_atom": 2.9, "centre_eV": -4.85, "lower_mark_eV": -6.6, "upper_mark_eV": -1.7}, "O 2p": {"electrons_per_atom": 4.8, "centre_eV": -4.36, "lower_mark_eV": -6.5, "upper_mark_eV": -2.4}}, "states_at_the_fermi_level_per_eV_per_atom": 0.21, "mean_states_per_eV_per_atom_in_ranges_from_the_fermi_level": {"−1.5 to 0 eV": 0.13, "−0.3 to 0 eV": 0.17, "0 to 0.3 eV": 0.077, "0 to 1.5 eV": 0.26}, "shares_at_the_fermi_level_percent": {"Cu 3d": 53, "V 3d": 26, "O 2p": 15, "the rest": 6}, "states_at_the_fermi_level_per_eV_per_atom_of_its_element": {"Cu 3d": 2.44, "V 3d": 0.2, "O 2p": 0.044}}, "ground_state": {"method": "r²SCAN+U", "program": "our DFT code", "energy_above_hull_meV_per_atom": 17, "magnetic_order": "ferrimagnetic", "kind_of_order_is_decided_in_this_method": false}, "notes_on_the_results": {"notes": ["Within 1.5 eV of the Fermi level the density of states, per eV and atom and averaged over about 0.1 eV, is highest (0.64) at the upper end of that range. Unaveraged, it is under 0.002, as in a gap or a very light band, from about +0.12 to +0.47 eV.", "The remaining notes are on the crystal's structure and ground state.", "The crystal's relaxation moved far from the starting structure.", "The magnetic order is undecided, since the lowest states are too close to rank with confidence.", "The electrons with a U may settle in several states, and this is the lowest that a search found in this cell.", "The ground state's Fermi level lies less than 0.1 eV below a gap of about 0.4 eV, with 1 hole between them for every 44 atoms.", "The crystal comes out as a metal with its U, which suits insulators: a U favours moments, and an order of charges or orbitals that would open a gap can be missed."]}, "run_times": {"this_property": ["Our DFT code, r²SCAN+U single point with density of states (44 atoms, 100 k-points, 630-point k-mesh for the density of states, spin-polarised): 26 min on 16 vCPUs (AMD EPYC)."]}}